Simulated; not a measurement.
{"formula": "SrYAgTe3", "space_group": "Cmcm", "property": "surface energy and band edges", "of": {"face": "(0 1 1)", "termination": "Ag, with Te at 0.72 Å beneath it as cut"}, "method": {"name": "r²SCAN+rVV10 on a slab, with HSE06 for the band edges that are marked so", "program": "dft", "known_error": "In our tests on ten faces, ionisation energies were on average 0.4 eV off in HSE06 and 0.8 in r²SCAN, and up to 1.1 and 1.7 too low (MgO), and seven faces' affinities 0.3 and 0.4 eV off on average, and up to 0.9 and 1.2; the surface energy is untested."}, "notes": ["The band edges are the crystal's own, and leave out the face's states in the gap.", "The cut isn't flat, but goes round some atoms.", "The cut breaks 7.3 Sr–Te (3.43 to 3.87 Å), 2.4 Ag–Te (2.77 Å) and 2.4 Y–Te (3.13 Å) bonds per nm², besides 4.9 Ag–Y (3.62 Å) contacts, for the two new faces together.", "The slab is bare and stoichiometric. A learned potential (PET-OMat) chose its cut and starting positions, from which r²SCAN+rVV10 relaxed it, with its middle held. A reconstruction may have been missed.", "The remaining notes are on the crystal's structure and ground state.", "r²SCAN+rVV10 puts Cu's and Ag's filled d levels too high, so such a compound's gap is typically 0.6 to 1.1 eV too narrow, and can close.", "With spin–orbit coupling a gap in r²SCAN+rVV10 is usually too narrow, so it needn't be nearer the real one than the gap without."], "caution": "The crystal's structure or ground state is in some doubt; see the notes after the results.", "structure": {"cell": {"a": 4.409, "b": 14.651, "c": 11.358}, "sites": [["Ag", "4c", 0, 0.4717, 0.25], ["Sr", "4c", 0, 0.7599, 0.25], ["Y", "4a", 0, 0, 0], ["Te", "4c", 0, 0.0892, 0.25], ["Te", "8f", 0, 0.3571, 0.0556]], "relaxed_in": "r²SCAN+rVV10", "starting_structure": "a calculated one, made by putting other elements into a structure from the Materials Project or the Crystallography Open Database and relaxing it with the learned potential PET-OMat", "slab": {"atoms": 60, "thickness_A": 22.4, "surface_cell": {"a": 4.41, "b": 18.54, "gamma": 90.0}}}, "values": {"surface_energy_J_per_m2": 0.52, "ionisation_energy_eV": 5.26, "electron_affinity_eV": 4.16, "ionisation_energy_hse06_eV": 5.45, "electron_affinity_hse06_eV": 4.01, "gap_at_face_eV": 0.78, "filled_surface_states_above_valence_top_eV": 0.31, "tensile_surface_stress_averaged_over_directions_N_per_m": 0.7, "outer_atoms_move_out_from_slab_middle_A": {"Ag": -0.29}}, "ground_state": {"method": "r²SCAN+rVV10", "program": "dft", "energy_above_hull_meV_per_atom": 11, "magnetic_order": "none"}, "notes_on_the_results": {"notes": ["The values leave out spin–orbit coupling, which takes the crystal's gap from 1.10 to 0.85 eV, and can move both band edges.", "The remaining notes are on the crystal's structure and ground state.", "The crystal lies 11 meV per atom above another structure of this formula, one from OQMD in space group Pnma."]}, "run_times": {"this_property": ["The learned potential PET-OMat, first guess at the structure, which DFT may not use (12 atoms): 12 s on 4 vCPUs (AMD EPYC).", "The learned potential PET-OMat, screening and relaxations of candidate slabs, 3 runs (at most 128 atoms): from 66 s (1 face) to 6.8 min (14 faces) on 16 vCPUs (AMD EPYC), summing to 9.0 min.", "r²SCAN+rVV10 relaxation in a fixed cell, 6 runs (cell with vacuum): from 27 s (24 atoms, 8 k-points, 6 steps) to 61 s (48 atoms, 8 k-points, 5 steps) on 16 vCPUs (AMD EPYC), summing to 4.1 min.", "r²SCAN+rVV10 single point, 7 runs: from 11 s (24 atoms, 21 k-points, cell with vacuum) to 72 s (60 atoms, 14 k-points, cell with vacuum) on 16 vCPUs (AMD EPYC), summing to 3.9 min.", "r²SCAN+rVV10 single point, 7 runs: from 27 s (12 atoms, 60 k-points) to 63 s (24 atoms, 10 k-points, cell with vacuum) on 4 vCPUs (AMD EPYC), summing to 4.8 min.", "r²SCAN+rVV10 single point with band energies, 3 runs (cell with vacuum): from 61 s (36 atoms, 21 k-points, bands at 21 k-points) to 2.6 min (60 atoms, 14 k-points, bands at 15 k-points) on 16 vCPUs (AMD EPYC), summing to 6.1 min.", "r²SCAN+rVV10 single point with band energies, 2 runs (12 atoms, bands at 1 k-point): 10 s (24 k-points) and 15 s (48 k-points) on 4 vCPUs (AMD EPYC).", "HSE06 single point with band energies (12 atoms, 48 k-points, bands at 1 k-point): 44 s on 16 vCPUs (AMD EPYC).", "HSE06 single point, 3 runs (cell with vacuum): from 1.7 min (24 atoms, 8 k-points) to 2.3 min (36 atoms, 4 k-points) on 16 vCPUs (AMD EPYC), summing to 5.8 min.", "Together these used 8.3 vCPU-hours.", "These runs were for 3 cuts of its faces together."]}}